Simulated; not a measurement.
{"formula": "AlAs", "crystal": "AlAs", "space_group": "F-43m", "property": "how much a point defect lowers the lattice thermal conductivity", "of": {"defect": "Sb on As's site", "site": "4c (0.25, 0.25, 0.25)", "charge": 0, "unpaired_electrons": 0, "guest's_distance_from_that_site_in_r²SCAN_Å": 0.0, "masses_amu": {"Sb": 121.8, "As": 74.9}, "1e20_per_cm3_as_percent_of_the_atoms": 0.23}, "series": ["Defects on As's site in AlAs, at a charge of 0, as scatterers of heat", "Sb on As's site in AlAs, at each charge, as a scatterer of heat", "Sb on As's site in different crystals, at a charge of 0, as a scatterer of heat"], "method": {"programs": "VASP 6.6.1 for the forces, phono3py 4.13 for three-phonon scattering and the Boltzmann equation, FourPhonon 1.3 for four-phonon scattering, and our own scripts for the sum over the three lowest branches, isotope scattering (by Tamura's formula), relaxations, force constants and T-matrix", "steps": ["The defect's spin and starting structure were taken from a separate search of ours in VASP, among several structures. By that search's energies in r²SCAN, set against HSE06's band edges, this is its stable charge for Fermi levels from 0 to 2.09 eV above the valence-band top, in a gap of 2.09 eV.", "It was relaxed in r²SCAN in supercells of 64 and 216 sites, and from r²SCAN's structure in HSE06 and in PBEsol in 64, each at that method's own lattice constants. Since one k-point can distort a defect in the small supercell, r²SCAN relaxed it there with 4 symmetric ones, and the force that one alone then leaves was taken out of the other two methods' relaxations. Its distances and stretching constants are given for the large supercell in r²SCAN, and for the small one in the other two.", "In each of those, force constants were calculated for the guest and its first neighbours, and for any far-moved or spin-bearing atoms and their neighbours, by moves of ±0.02 Å, with symmetry used for equivalent atoms. In r²SCAN's small supercell that was done for the nearest 17 atoms, out to about the second neighbours, and every method takes the outer ones' part from there. HSE06 and PBEsol take the change from the small supercell to the large one from r²SCAN. Further out, to about 11 Å, the change in the force constants comes from the defect's strain and the pure crystal's third-order constants.", "Each phonon's rate of scattering is the T-matrix's, which holds to all orders for one defect in an endless crystal (after Mingo and others, 2010). It's averaged over the defect's orientations, multiplied by the concentration, and added to the phonon's other rates. A rate that is given for a frequency is a weighted mean over the phonons within about 12% of it, each scaled to it as the fourth power (or within about 20% and as the square, for the pure crystal's). So near a sharp resonance it can be far from the rate at that very frequency. Mass and bonds interfere, so their separate parts don't add up to the whole. A resonance here is a frequency at which one scattering channel's phase shift rises through an odd multiple of π/2, where that channel scatters as strongly as it can. It may be sharp or very broad, and is counted only if the shift goes on by at least 0.1π before it falls back. The shifts are found with the crystal's spectrum smoothed over about 0.2% of its highest frequency, so a resonance that needs a sharper feature of that spectrum, such as a flat band's edge, isn't counted. In 200 tests on coarser grids of frequencies and wavevectors, 96% gave the same result within 3%. In the others the lowest resonance moved by up to 60%, or was found on only one grid.", "The pure crystal was relaxed in each method, at 0 K and with no thermal expansion. HSE06's was relaxed in r²SCAN with the hybrid's change in the forces and stress added, as found in a supercell of 64 atoms.", "Its harmonic force constants come from moving each atom by ±0.02 Å, in r²SCAN in a supercell of 216 atoms. HSE06's and PBEsol's are those, plus the method's own difference from r²SCAN in 64 atoms. Each supercell has one k-point, away from Γ, and a cutoff of 420 eV. The dipoles' long-range part has VASP's Born charges in PBEsol, and the electronic permittivity in r²SCAN from our DFT code. It's multiplied by 0.99 in HSE06 and 0.89 in PBEsol, as fitted to their distant force constants.", "Its third- and fourth-order constants were fitted to the forces in small, randomly shaken supercells, in r²SCAN and in PBEsol. HSE06 has no fit of its own. It takes r²SCAN's, with the third order multiplied by 1.01, the ratio of the two methods' cubic forces in one shaken supercell.", "The conductivity is the lattice's alone, with three-phonon, four-phonon and natural isotope scattering, and is a mean over directions unless one is named. Relaxation times were summed over a mesh of 29,791 wavevectors, except in the three lowest branches, which our own script summed over 6,000 distinct ones that crowd towards Γ. There the three- and four-phonon rates are interpolated, with the three-phonon ones near Γ calculated on meshes two and four times as fine. For longer waves than were calculated, both are taken to fall as the square of the frequency. What the full solution of the Boltzmann equation adds to the relaxation times' result was taken from a mesh of 9,261 wavevectors, and the tunnelling between branches was added."], "known_error": "This method missed our pass mark against measurements at 300 K. For 11 impurities that give few free carriers, r²SCAN's added thermal resistivity is typically off by a factor of 1.6, either way, where the mark was 1.5. The worst three are off by 2.5 to 3, and the conductivity itself typically by 22%. Of 21 pairs of their samples that differ clearly, 15 are in the right order. A twelfth impurity gave no result. The change in the force constants is cut off beyond the nearest atoms, in every method alike. Against r²SCAN's own forces for a frozen sound wave, on ten dopants, that put the bonds' part of the scattering off by about 10% in the middle of the acoustic band, and by a typical factor of 1.5 (2.7 at worst) at the lowest frequencies tested, either way. Against published calculations of 12 defects, r²SCAN's added resistivity is within 40% for nine. For three shallow dopants it's about two to four times smaller than theirs, which we haven't explained."}, "results": {"r²SCAN": {"mean_conductivity_at_300_K_W_per_m_K": {"pure": 99.9, "1e17 per cm³": 99.8, "1e18 per cm³": 98.3, "1e19 per cm³": 86.7, "1e20 per cm³": 50.8, "1e21 per cm³": 21.0}, "defects_per_cm3_that_lower_it_by": {"a tenth": 7.1e+18, "half": 1.1e+20}, "with_1e20_defects_per_cm3": {"fall_at_300_K_percent": 49, "added_thermal_resistivity_at_300_K_m_K_per_kW": 9.7, "conductivity_at_300_K_with_part_of_the_scattering_W_per_m_K": {"the change of mass alone": 59.3, "the change of the bonds alone": 81.4}, "other_conductivities_W_per_m_K": {"at 200 K": {"pure": 173, "with_defects": 72.3}, "at 400 K": {"pure": 68.4, "with_defects": 39.7}, "at 600 K": {"pure": 39.9, "with_defects": 27.4}, "with boundaries that limit free paths to 20 nm, at 300 K": {"pure": 9.52, "with_defects": 7.93}, "with boundaries that limit free paths to 100 nm, at 300 K": {"pure": 27.6, "with_defects": 18.1}, "with boundaries that limit free paths to 1000 nm, at 300 K": {"pure": 68.7, "with_defects": 34.7}}, "below_which_half_of_the_heat_is_carried_by_relaxation_times_at_300_K": {"frequency_THz": {"pure": 2.5}, "free_path_nm": {"pure": 350}}, "mean_scattering_rates_of_phonons_at_300_K_per_ns": {"0.5 THz": {"by_the_defects": 0.0075, "by_their_mass_alone": 0.0063, "by_their_bonds_alone": 0.001, "in_the_pure_crystal": 1.0}, "1 THz": {"by_the_defects": 0.16, "by_their_mass_alone": 0.12, "by_their_bonds_alone": 0.02, "in_the_pure_crystal": 3.3}, "1.5 THz": {"by_the_defects": 1.4, "by_their_mass_alone": 0.93, "by_their_bonds_alone": 0.15, "in_the_pure_crystal": 4.8}, "2 THz": {"by_the_defects": 13, "by_their_mass_alone": 6.1, "by_their_bonds_alone": 0.89, "in_the_pure_crystal": 7.1}, "3 THz": {"by_the_defects": 50, "by_their_mass_alone": 26, "by_their_bonds_alone": 15, "in_the_pure_crystal": 18}, "4 THz": {"by_the_defects": 33, "by_their_mass_alone": 16, "by_their_bonds_alone": 11, "in_the_pure_crystal": 54}}}, "lowest_resonance": "none up to 4.5 THz, below which over 90% of the pure crystal's heat is carried", "the_guest's_neighbours": [{"to": "4 Al", "distance_Å": 2.61, "stretching_constant_eV_per_Å2": 6.4}], "As's_neighbours_in_the_pure_crystal": [{"to": "4 Al", "distance_Å": 2.46, "stretching_constant_eV_per_Å2": 5.8}], "principal_stiffnesses_against_moving_that_atom_alone_eV_per_Å2": {"Sb": [11.2, 11.2, 11.2], "As in the pure crystal": [11.1, 11.1, 11.1]}}, "HSE06": {"mean_conductivity_at_300_K_W_per_m_K": {"pure": 99.6, "1e17 per cm³": 99.4, "1e18 per cm³": 98.0, "1e19 per cm³": 87.1, "1e20 per cm³": 51.8, "1e21 per cm³": 21.0}, "defects_per_cm3_that_lower_it_by": {"a tenth": 7.6e+18, "half": 1.1e+20}, "with_1e20_defects_per_cm3": {"fall_at_300_K_percent": 48, "added_thermal_resistivity_at_300_K_m_K_per_kW": 9.3, "conductivity_at_300_K_with_part_of_the_scattering_W_per_m_K": {"the change of mass alone": 60.0, "the change of the bonds alone": 83.0}, "other_conductivities_W_per_m_K": {"at 200 K": {"pure": 173, "with_defects": 73.7}, "at 400 K": {"pure": 68.3, "with_defects": 40.4}, "at 600 K": {"pure": 40.2, "with_defects": 27.9}, "with boundaries that limit free paths to 20 nm, at 300 K": {"pure": 9.58, "with_defects": 8.01}, "with boundaries that limit free paths to 100 nm, at 300 K": {"pure": 27.6, "with_defects": 18.3}, "with boundaries that limit free paths to 1000 nm, at 300 K": {"pure": 68.2, "with_defects": 35.4}}, "below_which_half_of_the_heat_is_carried_by_relaxation_times_at_300_K": {"frequency_THz": {"pure": 2.5}, "free_path_nm": {"pure": 360}}, "mean_scattering_rates_of_phonons_at_300_K_per_ns": {"0.5 THz": {"by_the_defects": 0.0076, "by_their_mass_alone": 0.0063, "by_their_bonds_alone": 0.001, "in_the_pure_crystal": 1.1}, "1 THz": {"by_the_defects": 0.16, "by_their_mass_alone": 0.12, "by_their_bonds_alone": 0.019, "in_the_pure_crystal": 3.3}, "1.5 THz": {"by_the_defects": 1.4, "by_their_mass_alone": 0.94, "by_their_bonds_alone": 0.15, "in_the_pure_crystal": 4.5}, "2 THz": {"by_the_defects": 14, "by_their_mass_alone": 6.3, "by_their_bonds_alone": 0.88, "in_the_pure_crystal": 7.2}, "3 THz": {"by_the_defects": 47, "by_their_mass_alone": 25, "by_their_bonds_alone": 15, "in_the_pure_crystal": 19}, "4 THz": {"by_the_defects": 31, "by_their_mass_alone": 16, "by_their_bonds_alone": 10, "in_the_pure_crystal": 46}}}, "lowest_resonance": "none up to 4.5 THz, below which over 90% of the pure crystal's heat is carried", "the_guest's_neighbours": [{"to": "4 Al", "distance_Å": 2.59, "stretching_constant_eV_per_Å2": 6.6}], "As's_neighbours_in_the_pure_crystal": [{"to": "4 Al", "distance_Å": 2.46, "stretching_constant_eV_per_Å2": 5.9}], "principal_stiffnesses_against_moving_that_atom_alone_eV_per_Å2": {"Sb": [11.4, 11.4, 11.4], "As in the pure crystal": [11.3, 11.3, 11.3]}}, "PBEsol": {"mean_conductivity_at_300_K_W_per_m_K": {"pure": 70.6, "1e17 per cm³": 70.6, "1e18 per cm³": 69.9, "1e19 per cm³": 64.3, "1e20 per cm³": 42.5, "1e21 per cm³": 18.3}, "defects_per_cm3_that_lower_it_by": {"a tenth": 1.1e+19, "half": 1.8e+20}, "with_1e20_defects_per_cm3": {"fall_at_300_K_percent": 40, "added_thermal_resistivity_at_300_K_m_K_per_kW": 9.4, "conductivity_at_300_K_with_part_of_the_scattering_W_per_m_K": {"the change of mass alone": 49.1, "the change of the bonds alone": 61.3}, "other_conductivities_W_per_m_K": {"at 200 K": {"pure": 122, "with_defects": 61.5}, "at 400 K": {"pure": 48.3, "with_defects": 32.4}, "at 600 K": {"pure": 28.2, "with_defects": 21.6}, "with boundaries that limit free paths to 20 nm, at 300 K": {"pure": 8.2, "with_defects": 6.88}, "with boundaries that limit free paths to 100 nm, at 300 K": {"pure": 21.5, "with_defects": 15.0}, "with boundaries that limit free paths to 1000 nm, at 300 K": {"pure": 47.8, "with_defects": 28.5}}, "below_which_half_of_the_heat_is_carried_by_relaxation_times_at_300_K": {"frequency_THz": {"pure": 2.1}, "free_path_nm": {"pure": 310}}, "mean_scattering_rates_of_phonons_at_300_K_per_ns": {"0.5 THz": {"by_the_defects": 0.01, "by_their_mass_alone": 0.008, "by_their_bonds_alone": 0.0016, "in_the_pure_crystal": 1.4}, "1 THz": {"by_the_defects": 0.24, "by_their_mass_alone": 0.17, "by_their_bonds_alone": 0.033, "in_the_pure_crystal": 3.4}, "1.5 THz": {"by_the_defects": 2.7, "by_their_mass_alone": 1.5, "by_their_bonds_alone": 0.3, "in_the_pure_crystal": 5.1}, "2 THz": {"by_the_defects": 41, "by_their_mass_alone": 14, "by_their_bonds_alone": 3.1, "in_the_pure_crystal": 14}, "3 THz": {"by_the_defects": 35, "by_their_mass_alone": 16, "by_their_bonds_alone": 17, "in_the_pure_crystal": 35}, "4 THz": {"by_the_defects": 31, "by_their_mass_alone": 13, "by_their_bonds_alone": 15, "in_the_pure_crystal": 43}}}, "lowest_resonance": "none up to 4.4 THz, below which over 90% of the pure crystal's heat is carried", "the_guest's_neighbours": [{"to": "4 Al", "distance_Å": 2.6, "stretching_constant_eV_per_Å2": 6.3}], "As's_neighbours_in_the_pure_crystal": [{"to": "4 Al", "distance_Å": 2.46, "stretching_constant_eV_per_Å2": 5.8}], "principal_stiffnesses_against_moving_that_atom_alone_eV_per_Å2": {"Sb": [10.5, 10.5, 10.5], "As in the pure crystal": [10.4, 10.4, 10.4]}}}, "agreement": "At 300 K, 1e20 of these defects per cm³ lower the mean conductivity by 49% in r²SCAN, 48% in HSE06 and 40% in PBEsol. So the methods agree closely on the added resistivity, whose largest value is 1.04 times the smallest. Beside that of the As that it replaces, the guest's mean stiffness is 1% higher in r²SCAN, 1% higher in HSE06 and the same in PBEsol. In every method the change of mass alone scatters more than that of the bonds. None of them has a resonance in the range that was searched.", "structure": {"host": {"cell_in_Å": {"r²SCAN": {"a": 5.677}, "HSE06": {"a": 5.676}, "PBEsol": {"a": 5.682}}, "sites_in_r²SCAN": [["Al", "4a", 0.0, 0.0, 0.0], ["As", "4c", 0.25, 0.25, 0.25]], "starting_structure": "a measured one from the Crystallography Open Database"}, "the_guest's_place_in_r²SCAN_as_fractions_of_the_cell": [0.25, 0.25, 0.25], "nearby_atoms_in_r²SCAN_in_Å_from_the_guest_with_x_along_a_and_y_in_the_plane_of_a_and_b": [["Sb", 0.0, 0.0, 0.0], ["Al", -1.51, -1.51, -1.51], ["Al", 1.51, 1.51, -1.51], ["Al", 1.51, -1.51, 1.51], ["Al", -1.51, 1.51, 1.51], ["As", 2.87, 2.87, 0.0], ["As", -2.87, -2.87, 0.0], ["As", -2.87, 0.0, -2.87], ["As", 0.0, 2.87, -2.87], ["As", 2.87, 0.0, 2.87], ["As", 0.0, -2.87, 2.87], ["As", 2.87, -2.87, 0.0], ["As", 0.0, -2.87, -2.87], ["As", 2.87, 0.0, -2.87], ["As", -2.87, 2.87, 0.0], ["As", -2.87, 0.0, 2.87], ["As", 0.0, 2.87, 2.87]]}, "notes": {"on all the methods": ["These values are for this defect alone, spread at random, with no clusters or precipitates. The higher concentrations may be far more than the crystal can dissolve.", "Spin–orbit coupling is left out.", "In r²SCAN, the added resistivity at 1e20 per cm³ changes by 0.78% without the finest mesh of wavevectors, by relaxation times, and by 3% if the second neighbours' own force constants come from the strain alone.", "The pure crystal's own force constants and scattering rates were calculated once beforehand, in 100 core-hours, which the runs below leave out."]}, "run_times": ["r²SCAN relaxation in VASP, 2 runs (64 to 216 atoms): 282 to 593 s each on 32 vCPUs (AMD EPYC, Intel Xeon).", "r²SCAN relaxation in VASP (64 atoms): 94 s on 16 vCPUs (Intel Xeon).", "r²SCAN force constants in VASP (64 atoms): 603 s on 16 vCPUs (AMD EPYC).", "the change in the force constants, and the supercell's stability, 4 runs: 1 to 2 s each on 4 vCPUs (Intel Xeon).", "r²SCAN force constants in VASP, 2 runs (216 atoms): 1,162 to 1,374 s each on 32 vCPUs (AMD EPYC).", "the T-matrix, and the Boltzmann equation in phono3py, 3 runs: 387 to 395 s each on 16 vCPUs (AMD EPYC).", "the scattering's phase shifts, for any resonances, 3 runs: 87 to 98 s each on 16 vCPUs (AMD EPYC, Intel Xeon).", "HSE06 relaxation in VASP (64 atoms): 240 s on 16 vCPUs (AMD EPYC).", "HSE06 force constants in VASP (64 atoms): 957 s on 16 vCPUs (AMD EPYC).", "PBEsol relaxation in VASP (64 atoms): 41 s on 16 vCPUs (AMD EPYC).", "PBEsol force constants in VASP (64 atoms): 192 s on 16 vCPUs (AMD EPYC)."]}